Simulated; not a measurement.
{"material": "ZrO2 with Y on 12.5% of the cation sites and compensating vacancies on 3.12% of the O sites, as a (111) film at -2% biaxial strain", "series": ["ZrO2 with 2n Y on cation sites and n anion vacancies, in a cell of 32 formula units, as a (111) film at -2% strain: the number n changes", "Fluorite oxides with 4 Y on cation sites and 2 anion vacancies, in a cell of 32 formula units, as a (111) film at -2% strain: the host changes", "ZrO2 with 4 X on cation sites and 2 anion vacancies, in a cell of 32 formula units, as a (111) film at -2% strain: the element X changes", "ZrO2 with 4 Y on cation sites and 2 anion vacancies, in a cell of 32 formula units, as a (111) film: the strain changes"], "method": "Plane-wave PAW DFT in our DFT code, with static nuclei, in a neutral periodic cell of 32 formula units, Zr28Y4O62. Structures were searched with the learned potential PET-MAD, which also proposed the steps, and relaxed on r²SCAN+rVV10's forces at the k-point (¼, ¼, ¼). Values in r²SCAN, PBEsol and LDA are each relaxed again in that functional, on its own lattice, and HSE06's are single points on the r²SCAN+rVV10 structures. Energies, gaps and charges are taken on four k-points that include Γ, after a search for lower electronic states, which also tries spin in the main method, and in the others if the gap is narrow. A gap is between the last filled and the first empty level there, a defect's included. The smooth cutoff is centred at 570 eV, or 510 eV in HSE06. The film is a bulk cell with no surfaces, whose plane is held at this strain from the same composition's stress-free polar phase (positive is tensile). It can stretch and shear out of that plane. The polar phase's long axis is a, its polar and spacer layers alternate along b, and its polar axis is c. Space groups are those of the pure oxides. Each phase was tested for a plateau by relaxing its atoms further, towards 0.001 eV/Å, and then its cell if they moved, and any fall of over 0.5 meV per formula unit was kept. The cations are in one fixed quasi-random arrangement. Coordinations are Hoppe's effective ones, with their weighted bond lengths. PET-MAD tried each compensating vacancy or guest anion on each site in turn, separately in each stress-free phase. With several such vacancies that reaches only a few of their arrangements, so a phase's lowest one may lie several to tens of meV per formula unit under the one that is given. The search for the tetragonal phase leans against forms in which Hf and Zr lose their eighth bond, and of two searches for a sevenfold phase, one that keeps it whole is preferred to one that half collapses. Each rival phase is clamped to the same plane, in the lowest of the orientations that fit it best. The polar phase has the film's named orientation, and is listed again in its own lowest one, which is the fair match for its rivals. Lattices are in the first one's axes. The orientations that are tried follow the pure phase's shape and symmetry, so with dopants or vacancies an untried one can lie lower. The other methods keep the main one's orientations, which needn't be their lowest, as the functionals differ in how far they favour a denser one. A phase that wasn't found may last in an orientation that fits less well. Two cells' levels are lined up by the mean electrostatic potential at their O atoms. There is no vibrational, surface or interface energy.", "known_errors": ["The checks against measurements give mean differences, for r²SCAN+rVV10 unless another method is named. Our marks were set beforehand. A value's is in brackets, and changes between compositions or stresses have to be within 50% of their size, with 80% going the right way.", "The polar phase's lattice constants, against measured ones of HfO2 with Ce, Y or Zr and of ZrO2: 0.6% off on 16 values (mark 1%). This met our marks.", "The HSE06 gap, against a film of Hf0.5Zr0.5O2: 6% too high on 1 value (mark 10%). This met our marks.", "The tetragonal phase's energy over the monoclinic's at 0 K, against the heats of that change in hot HfO2 and ZrO2: 28% too high on 2 values (mark 30%); the change is 98% off. This missed our marks.", "Whether the dopants with which one lab found a high remanent polarisation (Y, La, Sr, Ba, Nd, Sm and Er) favour polar over monoclinic HfO2, at 6.25%, more than those with a low one (Al, Ga, In, Mg, Co and Ni): 42 of 42 pairs go the right way. This met our marks. The order within either group wasn't tested.", "Which way HfO2's phases move with more Y, Sr, Ba, Mg or Ce, against experiment: 5 of 6 go the right way. This met our marks. The wrong one is Mg's.", "Other dopants weren't checked, nor the effects of vacancies or strain.", "VASP's r²SCAN+rVV10 differs by 6% on 23 energies (of 36 meV per formula unit on average).", "In undoped crystals, on 33 energies (of 47 meV per formula unit on average), the differences from the RPA are 6% for r²SCAN+rVV10, 33% for r²SCAN, 13% for PBEsol, 35% for LDA and 50% for HSE06.", "A doped cell's stress-free phases are searched twice, the second time harder. So a lower form may remain.", "Another quasi-random arrangement of the dopants changed 84 energies between phases by 24% on average, and 28 meV per formula unit at most."], "doubts": ["Some of these results are doubtful; see the notes after them."], "energy_over_the_antipolar_phase_meV_per_formula_unit": {"tetragonal (P4₂/nmc)": {"r²SCAN+rVV10": -47.3, "r²SCAN": -41.1, "PBEsol": -46.2, "HSE06": -41.6, "methods_agree_on_the_sign": "yes among these, but there is no value in LDA"}}, "lowest_of_these": {"r²SCAN+rVV10": "tetragonal", "r²SCAN": "tetragonal", "PBEsol": "tetragonal", "HSE06": "tetragonal"}, "phases": {"polar orthorhombic (Pca2₁)": {"search": "PET-MAD relaxed 17 starts, of which 17 kept this phase, and r²SCAN+rVV10 refined 2.", "not_found": "In r²SCAN+rVV10 it relaxed to a structure nearer to the tetragonal phase. It ended 0.18 Å rms from the pure tetragonal phase, with 0 atoms over 0.7 Å from its sites, and 13% of the way to the polar phase. That end lies at -23.5 meV per formula unit from the antipolar phase."}, "monoclinic (P2₁/c)": {"search": "PET-MAD relaxed 2 starts, of which 0 kept this phase, and r²SCAN+rVV10 refined 1.", "not_found": "In r²SCAN+rVV10 it relaxed to a structure nearer to the tetragonal phase. It ended 0.21 Å rms from the pure tetragonal phase, with 0 atoms over 0.7 Å from its sites, and 13% of the way to the polar phase. That end lies at -34.1 meV per formula unit from the antipolar phase."}, "antipolar orthorhombic (Pbca)": {"search": "PET-MAD relaxed 22 starts, of which 21 kept this phase, and r²SCAN+rVV10 refined 4.", "r²SCAN+rVV10": {"a_b_c_A": [5.206, 5.117, 5.081], "angles_deg": [88.3, 89.3, 88.4], "volume_per_cation_site_A3": 33.81, "by_element": {"Y": {"coordination": 6.8, "bond_A": 2.282, "bader_charge_e": 2.25}, "Zr": {"coordination": 6.6, "bond_A": 2.132, "bader_charge_e": 2.68}, "O": {"coordination": 3.4, "bond_A": 2.145, "bader_charge_e": -1.36}}, "mean_stress_in_the_plane_GPa": -5.8}, "r²SCAN": {"a_b_c_A": [5.221, 5.13, 5.091], "angles_deg": [88.3, 89.4, 88.4]}, "PBEsol": {"a_b_c_A": [5.19, 5.106, 5.072], "angles_deg": [88.3, 89.3, 88.4]}, "gap_eV": {"r²SCAN+rVV10": 4.23, "r²SCAN": 4.24, "PBEsol": 3.73, "HSE06": 5.35}, "lowest_sites_found": [{"what": "anion vacancy", "bonded_sites": ["Y", "Zr", "Zr"], "nearest_dopant_A": 2.0, "nearest_vacancy_A": 5.3}, {"what": "anion vacancy", "bonded_sites": ["Zr", "Zr", "Zr"], "nearest_dopant_A": 3.6, "nearest_vacancy_A": 5.3}]}, "tetragonal (P4₂/nmc)": {"search": "PET-MAD relaxed 27 starts, of which 27 kept this phase, and r²SCAN+rVV10 refined 4.", "r²SCAN+rVV10": {"a_b_c_A": [5.132, 5.12, 5.121], "angles_deg": [87.9, 89.7, 89.2], "volume_per_cation_site_A3": 33.62, "by_element": {"Y": {"coordination": 7.8, "bond_A": 2.324, "bader_charge_e": 2.26}, "Zr": {"coordination": 6.8, "bond_A": 2.152, "bader_charge_e": 2.69}, "O": {"coordination": 3.5, "bond_A": 2.169, "bader_charge_e": -1.36}}, "mean_stress_in_the_plane_GPa": -2.6, "rms_shift_from_the_pure_phase_A": 0.23, "share_of_Hf_and_Zr_with_eight_bonds_of_those_that_vacancies_allow": 0.81}, "r²SCAN": {"a_b_c_A": [5.143, 5.136, 5.137], "angles_deg": [87.8, 89.7, 89.2]}, "PBEsol": {"a_b_c_A": [5.118, 5.106, 5.108], "angles_deg": [87.9, 89.7, 89.2]}, "LDA": {"a_b_c_A": [5.074, 5.058, 5.062], "angles_deg": [88.1, 89.8, 89.3]}, "gap_eV": {"r²SCAN+rVV10": 4.41, "r²SCAN": 4.4, "PBEsol": 3.89, "LDA": 3.89, "HSE06": 5.55}, "lowest_sites_found": [{"what": "anion vacancy", "bonded_sites": ["Zr", "Zr", "Zr", "Zr"], "nearest_dopant_A": 4.1, "nearest_vacancy_A": 6.2}, {"what": "anion vacancy", "bonded_sites": ["Zr", "Zr", "Zr", "Zr"], "nearest_dopant_A": 4.2, "nearest_vacancy_A": 6.2}]}, "best-oriented polar": {"search": "PET-MAD relaxed 22 starts, of which 17 kept this phase, and r²SCAN+rVV10 refined 3.", "not_found": "In r²SCAN+rVV10 it relaxed to a structure nearer to the tetragonal phase. It ended 0.21 Å rms from the pure tetragonal phase, with 0 atoms over 0.7 Å from its sites, and 14% of the way to the polar phase. That end lies at -32.0 meV per formula unit from the antipolar phase."}, "non-polar orthorhombic (Pbcn)": {"not_found": "It wasn't found without stress, so it wasn't tried as a film."}}, "r²SCAN+rVV10_structure_of_the_polar_start's_end": {"cell_A": [[10.234, 0.192, 0.186], [-0.121, 10.19, 0.186], [-0.121, 0.192, 10.286]], "fractional_positions": {"Y": "0.9995 0.9995 0.0150; 0.2424 0.5000 0.2652; 0.4937 0.5031 0.5173; 0.4972 0.7529 0.7619", "Zr": "0.0079 0.9982 0.5173; 0.0028 0.2456 0.2762; 0.9982 0.2489 0.7666; 0.0107 0.5102 0.0035; 0.0006 0.5022 0.5188; 0.9914 0.7385 0.2575; 0.9953 0.7502 0.7648; 0.2390 0.0091 0.2559; 0.2448 0.0011 0.7669; 0.2587 0.2509 0.0144; 0.2616 0.2378 0.5090; 0.2442 0.4965 0.7632; 0.2552 0.7573 0.0198; 0.2445 0.7461 0.5242; 0.4988 0.9995 0.0177; 0.5156 0.0089 0.5266; 0.5088 0.2522 0.2598; 0.4942 0.2568 0.7644; 0.4948 0.5070 0.0084; 0.5084 0.7392 0.2524; 0.7493 0.9995 0.2647; 0.7524 0.0052 0.7652; 0.7366 0.2394 0.0017; 0.7554 0.2530 0.5105; 0.7407 0.5058 0.2771; 0.7431 0.5006 0.7656; 0.7485 0.7522 0.0090; 0.7479 0.7523 0.5184", "O": "0.1329 0.1339 0.1315; 0.1237 0.1256 0.3772; 0.1295 0.1314 0.6243; 0.1281 0.1242 0.8711; 0.0847 0.3850 0.1567; 0.1252 0.3683 0.4200; 0.1067 0.3896 0.6679; 0.1291 0.3695 0.9117; 0.1256 0.6360 0.1185; 0.1111 0.6280 0.3808; 0.1147 0.6323 0.6250; 0.1206 0.6170 0.8698; 0.1192 0.8770 0.1651; 0.1569 0.8883 0.4113; 0.1266 0.8809 0.6607; 0.1275 0.8637 0.9042; 0.3816 0.1241 0.1583; 0.3704 0.0942 0.4063; 0.3854 0.1151 0.6607; 0.3777 0.1376 0.9098; 0.3788 0.3705 0.1205; 0.3808 0.3588 0.3739; 0.3589 0.3603 0.6307; 0.3779 0.3869 0.8731; 0.3874 0.6221 0.1475; 0.3709 0.6674 0.3935; 0.3629 0.6177 0.6533; 0.3675 0.6311 0.9077; 0.3700 0.8748 0.1469; 0.3796 0.8731 0.6016; 0.3739 0.8915 0.8857; 0.6229 0.1232 0.1220; 0.6266 0.1227 0.3726; 0.6305 0.1391 0.6247; 0.6219 0.1204 0.8739; 0.6499 0.3714 0.1539; 0.6305 0.3703 0.4028; 0.6196 0.3834 0.6623; 0.6158 0.3668 0.9059; 0.6295 0.6281 0.1292; 0.6229 0.6255 0.3761; 0.6314 0.6338 0.6285; 0.6279 0.6152 0.8830; 0.6209 0.8815 0.1564; 0.6141 0.8729 0.4036; 0.6372 0.8899 0.6524; 0.6251 0.8749 0.9103; 0.8686 0.1481 0.1581; 0.8749 0.1251 0.4111; 0.8872 0.1148 0.6565; 0.8674 0.1347 0.8973; 0.8783 0.3783 0.3624; 0.8676 0.3676 0.6256; 0.8742 0.3842 0.8975; 0.8837 0.5931 0.1566; 0.8648 0.6283 0.4075; 0.8764 0.6158 0.6613; 0.8773 0.6381 0.9077; 0.8636 0.8616 0.1267; 0.8870 0.8826 0.3679; 0.8838 0.8642 0.6155; 0.8733 0.8802 0.8669"}}, "notes_on_the_results": {"doubts": ["In LDA, the antipolar phase relaxed to a structure nearer to the cubic phase. It ended 0.35 Å rms from the pure cubic phase, with 8 atoms over 0.7 Å from its sites, and 45% of the way to the antipolar phase."]}, "run_times": ["one phase's search with PET-MAD, and its r²SCAN+rVV10 relaxations in our DFT code, 5 runs (94 atoms): 1,100 to 2,334 s each on 4 vCPUs (AMD EPYC).", "one phase's search with PET-MAD, and its r²SCAN+rVV10 relaxations in our DFT code, 5 runs (94 atoms): 1,841 to 5,815 s each on 8 vCPUs (AMD EPYC).", "tighter r²SCAN+rVV10 relaxations of the phases in our DFT code, 3 runs (94 atoms): 46 to 101 s each on 8 vCPUs (AMD EPYC 9755, Intel Xeon).", "one phase's r²SCAN+rVV10 relaxations in our DFT code as a clamped film, with starts and steps from PET-MAD, 5 runs (94 atoms): 435 to 968 s each on 8 vCPUs (AMD EPYC 9755, Intel Xeon).", "r²SCAN+rVV10 single points in our DFT code, with a search for lower electronic states and Bader charges (94 atoms): 794 s on 8 vCPUs (AMD EPYC 9755).", "the phases, bands and saddle relaxed again in r²SCAN, in our DFT code, with steps from PET-MAD (94 atoms): 174 s on 8 vCPUs (AMD EPYC 9755).", "tighter r²SCAN relaxations of the phases in our DFT code (94 atoms): 82 s on 8 vCPUs (AMD EPYC 9755).", "r²SCAN single points in our DFT code, with a search for lower electronic states (94 atoms): 139 s on 8 vCPUs (AMD EPYC 9755).", "the phases, bands and saddle relaxed again in PBEsol, in our DFT code, with steps from PET-MAD (94 atoms): 94 s on 8 vCPUs (AMD EPYC 9755).", "tighter PBEsol relaxations of the phases in our DFT code (94 atoms): 77 s on 8 vCPUs (AMD EPYC 9755).", "PBEsol single points in our DFT code, with a search for lower electronic states (94 atoms): 42 s on 8 vCPUs (AMD EPYC 9755).", "the phases, bands and saddle relaxed again in LDA, in our DFT code, with steps from PET-MAD (94 atoms): 255 s on 8 vCPUs (AMD EPYC 9755).", "tighter LDA relaxations of the phases in our DFT code (94 atoms): 45 s on 8 vCPUs (AMD EPYC 9755).", "LDA single points in our DFT code, with a search for lower electronic states (94 atoms): 18 s on 8 vCPUs (AMD EPYC 9755).", "HSE06 single points in our DFT code, with a search for lower electronic states (94 atoms): 18 s on one H100."]}